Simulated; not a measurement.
{"film": "Ni2Si", "face": "δ-Ni₂Si(100)", "precursor": "Ni(CO)4", "co_reactants": ["SiCl4", "H2"], "about": "A calculated cycle of thermal atomic layer deposition (ALD), in growth on one face of the film itself, so it says nothing of nucleation on another material. Its values are calculated, and use a measurement only where they say so. The precursor and the process may never have been tried, and volatility wasn't calculated. * marks an adsorbed species, (g) a gas and (s) a solid. Formulas show which atoms are joined, and no multiple bonds.", "caveat": "In rev-vdW-DF2's tests of this slab with Cl, CO and an adatom, a finer k-mesh than the energies' moved an energy of adsorption by up to 0.007 eV (0.5%), a wider cell (where the site was the same) by 0.009 eV (0.7%), and more held layers by 0.07 eV (5.0%), where the percentages are of those energies' mean size. The film is taken to be this form of the crystal, though it may grow in another, or be amorphous.", "series": ["Thermal ALD on δ-Ni₂Si(100) with SiCl4 and then H2, in which the metal's precursor changes", "Thermal ALD on δ-Ni₂Si(100) from Ni(CO)4, in which the co-reactant changes", "Thermal ALD from Ni(CO)4 and SiCl4 and then H2, in which the film or its face changes"], "conditions": "Ni(CO)4 at 10 Pa for 2 s, then SiCl4 at 100 Pa for 10 s, then H2 at 100 Pa for 10 s, each followed by 5 s in vacuum.", "method": {"slab": "The slab was cut from the crystal at rev-vdW-DF2's lattice (a = 5.016, b = 3.715, c = 7.040 Å), and is 6.9 Å thick, with its lowest 44% of atoms held and Ni outermost. In rev-vdW-DF2 it had the lowest surface energy, by only 1 to 3%, of 57 endings of 9 low-index faces that aren't polar, each in its smallest cell, at chemical potentials midway between those of the film's equilibria with its two neighbouring solids.", "dft": "Plane-wave PAW DFT in our DFT code. Each adsorbed fragment and each step was calculated alone on a slab about 11 to 14 Å wide. Learned potentials proposed poses and paths, and rev-vdW-DF2 gave the structures and the adsorbates' harmonic vibrations. r²SCAN+rVV10, optB88-vdW and RPBE are single points on those. optB88-vdW is close kin to rev-vdW-DF2, so their agreement shows little. RPBE has no dispersion, and can leave a molecule unbound on those structures, which acts as a false barrier to its landing, so its kinetics means little for bulky precursors.", "network": "The steps were listed by rule: the loss of each ligand, the scissions of small fragments, chosen transfers of H and of ligands, and the ways to volatile products. A step outside that list may be faster. A metal complex or silane that any of our cycles doses is taken only in the pose in which it lands, even where a step makes it on the face. Some have a form that is lower by 0.2 to about 2 eV, so such a step can be far too slow. No step here joins C* to C2*, which can matter. ", "rates": "Harmonic transition-state theory, on the adsorbates' own modes less a saddle's lowest, with those under 50 cm⁻¹ raised to that, and ideal gases with their full entropy. There's no tunnelling, and equivalent paths count once. Diffusion and a molecule's landing in its adsorbed state are assumed to have no barrier. An atom joins or leaves a solid, with no barrier, as a bare adatom. On a flat face a lone one usually lies well above the solid, so the last ligand may leave more easily at a real step or island. A metal atom can also do so with one of the face's O, as at a kink, and in a further run with one halogen. Either can give etching, which may or may not be real. Where DFT's layers of a compound film's own elements, or of Al or Zn, gather into islands, atoms also pass straight between those and the solids, which can speed etching as well as growth, though a step's values are a lone adatom's. Other atoms first have to leave theirs.", "simulation": "Our own mean-field rate equations, with 15 sites a nm² and nothing fitted to measurements, ran from the clean face for up to 100 cycles. Residues can go on building up for thousands, so even a growth that isn't marked as still changing may later fall, or stop. By-products never return, one with a metal, Si or B but no C or H leaves no faster than its vapour pressure in that functional allows (where it isn't also a reactant, and the calculated solids and 100 Pa of O2 can make it up; RPBE's is often many powers of ten above the others', and can give false etching), and the face keeps its structure. In a cycle, residues stay on top and block the face, and a solid that their chemical potentials favour is only noted. The precursor was also run by itself, on the steps that all its cycles on this face share, and once more with its metal's carbides, nitrides, oxides and phosphides free to grow and one atomic layer of the film within reach. Any carbon of its own can also become graphite, with no barrier, in a third such run, and in no other. In those three its own O, and its N except on a nitride, are crowded as its other fragments are. No other solid has a surface of its own, so the model can miss the growth of an oxide that ends a real window. The cycles ended sooner only where they repeated exactly, or were very slow to integrate. Any others are marked as still changing if their deposit varied by over 5% plus 0.005 atoms a nm² in the last 30, unless they swing. A swing's mean can depend on the time steps. The metal and each calculated compound of the film's two elements can grow, with no barrier to nucleation or to mixing, though a bare metal atom reaches a compound only through its pure solid, and one atomic layer of the earlier film can react in each cycle, or in the whole of a reactant's run by itself. Many windows rest on that depth. Si or B that nothing takes up stays adsorbed, so its dose limits itself by assumption. Bare foreign adatoms that are under 1e-20 a site name no solid, unless the face also holds islands of them, or bare carbon chains.", "crowding": "A fragment's binding weakens as in DFT's layers of it, or of one with the same two or more atoms other than H, and steeply beyond the densest, which a small cell can make too sharp for a large ligand. Any other, and NH3, is raised by the layer's spreading pressure times its van der Waals footprint, and if it's volatile by at most its binding. Any attraction in DFT's layers is left out, unless single atoms gather into islands. A gas with a calculated vapour pressure counts as volatile above 1e-4 Pa, a sharp switch that can itself start or stop the growth. Only this cycle's own layers lend their curves, so another cycle on this face may crowd the same fragment differently. A molecule that may lie on top of the layer takes almost no room, so one that evaporates slowly can pile up past a layer. A metal complex's saddle is raised as its reactants are, and any other by the mean of its two sides. There are no hydrogen bonds between unlike species, so NH3 and H2O are hindered too much. In 5678 of our rev-vdW-DF2 calculations of a fragment or a saddle in a layer of another, made after this rule was chosen, the mean rise was 0.52 eV, and 0.80 eV by this rule, whose mean error was 0.50 eV (77% of the rises' mean size). 40% of those layers were of O, CO, Cl or F, and 75% on pure metals. A full layer can jam, since a step's products need their whole size in it, which can give a false lack of growth. Growth can be very sensitive to those sizes: making one residue 7% smaller cut one cycle's a hundredfold, and giving fragments that differ only in H their own sizes, in place of one, moved some onsets by over 200 K, in several functionals alike. The model also assumes that H crowds only H, that bare metal atoms crowd only each other, that a co-reactant's own O, N, halogen, Si, B, Al or Zn species crowd only each other (but for O beside a halide or oxide precursor), and that all the rest crowd each other. In DFT's layers those groups do crowd each other. The assumption stands in for a real layer's defects and for reactions on top of it, so the groups' amounts can add up to more than a real face holds. One further run has a single group."}, "checks_against_measurements": ["This model missed our pass mark against published processes (70% of each outcome right, and temperatures within 50 K, better than guessing their median and 75% in order). So did an earlier version, whose cases guided its changes. It ran at its own doses, on flat faces, and is fitted to no case, but wasn't built blind to any. Growth counted, self-limited or not, at any temperature that the paper tried, unless one foreign solid stayed favoured. The figures are rev-vdW-DF2's. Its new cases are too few for a pass. Of 6 processes that grew the metal, it grew it in 3, but all of those are just old cases with one more dose. In 6 that grew an oxide or a nitride, it grew no metal, but nothing else either. For 7 precursors, its temperatures of decomposition were a mean 219 K from the published ones (42% of the absolute temperature; +162 K with its sign), or 120 K (23%; +40 K) if their carbon can become graphite, against 85 K for guessing their median. Many of the published ones are only upper bounds, and one is disputed. On the old cases, which are no test of the changes, it grew the metal in 19 of the 24 that did (RPBE in 4, and rev-vdW-DF2 in 2 if every adsorbate crowds every other), and wrongly in 3 of the 11 that didn't. It was off by 78 K (16%; +58 K) in 18 lowest reported temperatures of growth, against 47 K for guessing, and by 267 K (50%; +255 K) in 8 of decomposition, or 126 K (24%; +37 K) with graphite, against 86 K. Temperatures outside 50 to 650 °C count as those ends, and without graphite 9 of the 15 precursors didn't decompose below 650 °C. Most of the processes that grew the metal burn the ligands of Ru, Rh or Ir, and none confirms the model's growth from a chloride, or of a silicide or an aluminide.", "Against the tabulated enthalpies of 26 whole reactions of 12 precursors (halides, carbonyls and RuO₄), for each molecule of precursor, the mean absolute error was 1.57 eV (47% of the mean size) in rev-vdW-DF2, 1.59 (47%) in r²SCAN+rVV10, 1.94 (57%) in optB88-vdW and 1.76 (52%) in RPBE. Every one was too far uphill in every method, so the methods' spread doesn't show this error. VASP repeated three of them in all but RPBE, and was a further 0.05 to 0.36 eV uphill (2% to 13% of the error). In rev-vdW-DF2, 93 differences between them of over 0.3 eV (5.1 on average) were 15% off, and 95% had the right sign. So rev-vdW-DF2 missed our pass mark (0.5 eV and 15%). For 3 that burn two precursors' ligands, the mean absolute error was 5.53 eV (8.9% of the mean size) in rev-vdW-DF2, 4.46 (7.1%) in r²SCAN+rVV10, 5.67 (9.1%) in optB88-vdW and 4.88 (7.8%) in RPBE. So rev-vdW-DF2 missed our pass mark (the same).", "Against 15 barriers of small molecules on Ru, Rh, Ir and NiAl, derived from measurements (three are those of functionals that match molecular beams, one of them RPBE), the mean absolute error was 0.41 eV (46% of the mean size) in rev-vdW-DF2, 0.50 (55%) in r²SCAN+rVV10, 0.35 (39%) in optB88-vdW and 0.16 (18%) in RPBE. On average rev-vdW-DF2 put the 7 from the gas 0.56 eV (77%) too low, the 5 splittings on the surface 0.29 eV (31%) too low and the 3 recombinations 0.28 eV (22%) too high. In rev-vdW-DF2, 29 differences between them of over 0.2 eV (0.87 on average) were 58% off, and 86% had the right sign. So rev-vdW-DF2 missed our pass mark (0.2 eV and 25%, with differences under 50% off and 85% right in sign). RPBE met it. Trends between faces are barely tested. No measured case had a halogen, a precursor or a large ligand, or was on Mo or a silicide.", "Against 9 binding energies of H, O and small molecules on Ru, Rh and Ir, derived from measurements, the mean absolute error was 0.33 eV (29% of the mean size) in rev-vdW-DF2, 0.49 (43%) in r²SCAN+rVV10, 0.33 (29%) in optB88-vdW and 0.29 (25%) in RPBE. In rev-vdW-DF2, all of them were too strong. RPBE's error is mostly that of NH₃ and two alkanes, which it binds too weakly or not at all. In rev-vdW-DF2, 7 differences between them of over 0.2 eV (0.61 on average) were 25% off, and 100% had the right sign. So rev-vdW-DF2 missed our pass mark (0.2 eV and 25%, with differences under 50% off and 85% right in sign). Trends between faces are barely tested. No measured case had a halogen, a precursor or a large ligand, or was on Mo or a compound."], "this_network": {"fragments": 57, "steps": {"with a saddle": 82, "with no saddle on their lowest proposed path": 1, "dropped, since a fragment of theirs falls apart by itself": 1}, "layers": 16}, "how_steps_are_given": "Each functional's list is the reaction energy and the barrier (electronic, in eV), and log10 of the rate constant per second at 200, 300 and 400 °C. All are for the bare face, and count from reactants that lie apart, so crowding changes them. A rate is the constant times each reactant's coverage, and a landing's is for one site at its dose's pressure. The bonds and the prefactor are rev-vdW-DF2's, and the prefactor goes with the electronic barrier at 300 °C. The lists of fastest steps rank only scissions, chosen transfers and desorption, and not additions or most other reverse steps, which may be faster.", "cycle": {"simulation": "rev-vdW-DF2's at 50 °C", "outcome": "unlimited growth, off the film's composition, with solid SiO2 favoured", "its last cycle's balance for each Ni atom, to two figures, without traces but with side reactions, which an endless supply of gas can make huge": "Ni(CO)4(g) → Ni(s) + 4 CO(g)", "route": "One closed route along that cycle's net flows, for one unit of Ni. Others run beside it, so its net reaction needn't be the balance. On balance this route takes up no SiCl4 and H2.", "net": {"reaction": "Ni(CO)4(g) → Ni(s) + 4 CO(g)", "electronic energy, and free energy at 200, 300 and 400 °C with each gas at 1 bar, in eV": {"rev-vdW-DF2": [2.85, 0.69, 0.28, -0.12], "r²SCAN+rVV10": [2.96, 0.81, 0.4, 0.0], "optB88-vdW": [2.76, 0.6, 0.19, -0.21], "RPBE": [2.65, 0.5, 0.09, -0.31]}, "agreement": "The functionals agree on the sign at 300 °C, where they differ by up to 0.31 eV, or 129% of its mean size.", "by_other_methods": {"about": "Enthalpy at 298 K, partly from measurement. The gases and the solid's free atoms are in each method, in Gaussians, with rev-vdW-DF2's vibrations. The atoms condense by their elements' measured enthalpies of sublimation (CRC Handbook, 2000), and a compound forms from its elements in rev-vdW-DF2. It has no spin–orbit coupling, whose lowering of a heavy atom would put deposition further downhill. No rate or simulation uses it. Against the tabulated enthalpies of 12 reductions of gaseous halides and oxides by H₂, the mean absolute error was 0.46 eV (20% of the mean size) in ωB97M-V, 0.55 (23%) in ωB97M(2) and 0.35 (15%) in CCSD(T). So ωB97M-V missed our pass mark (0.5 eV and 15%). On the 26 reactions by which the slabs' methods were checked, the mean absolute error was 0.72 eV (21% of the mean size) in ωB97M-V, 0.85 (25%) in ωB97M(2) and 0.32 (9.4%) in CCSD(T). On the 3 that burn ligands, the mean absolute error was 1.68 eV (2.7% of the mean size) in ωB97M-V, 1.68 (2.7%) in ωB97M(2) and 0.32 (2.1%) in CCSD(T) (on the 1 that gave a value). No scored case had Rh or Ir. The double hybrid ωB97M(2) can break down on Ni and Co complexes: it gives 4.0 eV for Ni(CO)4 → Ni + 4 CO, over twice CCSD(T)'s 1.9. No scored case had Co.", "enthalpy_at_25_°C_eV": {"CCSD(T)": 1.86, "ωB97M-V": 0.74, "ωB97M(2)": 4.01}}}, "doses": [{"dose": "Ni(CO)4", "sum": "Ni(CO)4(g) → Ni(s) + 4 CO(g)", "steps": [{"step": "Ni(CO)4(g) → Ni(CO)4*", "rev-vdW-DF2": [-2.02, 0.0, 3.8, 3.7, 3.7], "r²SCAN+rVV10": [-2.21, 0.0, 3.8, 3.7, 3.7], "optB88-vdW": [-2.09, 0.0, 3.8, 3.7, 3.7], "RPBE": [-0.99, 0.0, 3.8, 3.7, 3.7]}, {"step": "Ni(CO)4* → Ni(CO)3* + CO*, with no saddle by assumption", "note": "Many starts of Ni(CO)4* fell apart as they relaxed on the learned potential PET-MAD, so the simulation lets it split and rejoin with no saddle, beside any path that has one. DFT didn't test that.", "reaction_energy_eV": {"rev-vdW-DF2": -1.9, "r²SCAN+rVV10": -2.14, "optB88-vdW": -1.71, "RPBE": -1.65}}, {"step": "Ni(CO)3* → Ni(CO)2* + CO*", "rev-vdW-DF2": [-0.22, 0.37, 9.1, 9.8, 10.3], "r²SCAN+rVV10": [-0.23, 0.46, 8.2, 9.1, 9.7], "optB88-vdW": [-0.18, 0.33, 9.6, 10.2, 10.7], "RPBE": [-0.34, 0.28, 10.2, 10.7, 11.1], "bonds_at_the_saddle": "Ni–C 3.56 Å", "log10_prefactor": 13.1}, {"step": "Ni(CO)2* → Ni(CO)* + CO*", "rev-vdW-DF2": [-0.34, 0.15, 11.5, 11.8, 12.0], "r²SCAN+rVV10": [-0.34, 0.14, 11.5, 11.8, 12.0], "optB88-vdW": [-0.42, 0.08, 12.2, 12.4, 12.5], "RPBE": [-0.48, 0.09, 12.1, 12.3, 12.4], "bonds_at_the_saddle": "Ni–C 2.24 Å", "log10_prefactor": 13.1}, {"step": "Ni(CO)* → Ni* + CO*", "rev-vdW-DF2": [0.04, 0.47, 7.5, 8.4, 9.0], "r²SCAN+rVV10": [0.05, 0.45, 7.8, 8.7, 9.2], "optB88-vdW": [0.04, 0.52, 7.0, 8.0, 8.7], "RPBE": [0.02, 0.52, 7.1, 8.1, 8.7], "bonds_at_the_saddle": "Ni–C 2.55 Å", "log10_prefactor": 12.6}, {"step": "CO* → CO(g)", "times": "4", "rev-vdW-DF2": [1.84, 1.84, -3.3, 0.0, 2.2], "r²SCAN+rVV10": [2.01, 2.01, -5.1, -1.6, 0.9], "optB88-vdW": [1.78, 1.78, -2.7, 0.4, 2.6], "RPBE": [1.5, 1.5, 0.3, 2.9, 4.7], "log10_prefactor": 16.1}, {"step": "Ni* → Ni(s)", "reaction_energy_eV": {"rev-vdW-DF2": -0.06, "r²SCAN+rVV10": -0.2, "optB88-vdW": -0.02, "RPBE": 0.08}}]}]}, "competing_reactions": {"fastest_steps_of_each_reactant_and_ligand": {"Ni(CO)4*": [{"step": "Ni(CO)4* → Ni(CO)3* + CO*", "note": "Its lowest proposed path had no saddle. Any further barrier is the height of a pose on that path over the lowest one.", "rev-vdW-DF2": [-1.9, 0.08, 11.2, 11.3, 11.4], "r²SCAN+rVV10": [-2.14, 0.0, 12.8, 12.6, 12.5], "optB88-vdW": [-1.71, 0.21, 9.9, 10.2, 10.5], "RPBE": [-1.65, 0.41, 7.7, 8.4, 8.9], "log10_prefactor": 12.0}, {"step": "Ni(CO)4* → Ni(CO)4(g)", "rev-vdW-DF2": [2.02, 2.02, -4.0, -0.4, 2.1], "r²SCAN+rVV10": [2.21, 2.21, -6.0, -2.0, 0.7], "optB88-vdW": [2.09, 2.09, -4.6, -0.9, 1.7], "RPBE": [0.99, 0.99, 7.1, 8.7, 9.9], "log10_prefactor": 17.4}], "SiCl4*": [{"step": "SiCl4* → SiCl3* + Cl*", "rev-vdW-DF2": [-1.15, 0.4, 8.4, 9.1, 9.6], "r²SCAN+rVV10": [-1.18, 0.45, 7.9, 8.7, 9.3], "optB88-vdW": [-1.1, 0.44, 8.0, 8.8, 9.3], "RPBE": [-1.02, 0.5, 7.3, 8.2, 8.8], "bonds_at_the_saddle": "Si–Cl 2.08 Å", "log10_prefactor": 12.6}, {"step": "SiCl4* → SiCl4(g)", "rev-vdW-DF2": [0.95, 0.95, 6.8, 8.4, 9.4], "r²SCAN+rVV10": [1.14, 1.14, 4.7, 6.6, 8.0], "optB88-vdW": [0.99, 0.99, 6.4, 8.0, 9.1], "RPBE": [-0.09, 0.0, 13.0, 13.1, 13.1], "log10_prefactor": 16.7}], "H2*": [{"step": "H2* → 2 H*", "rev-vdW-DF2": [0.04, 0.44, 9.3, 10.0, 10.5], "r²SCAN+rVV10": [0.05, 0.41, 9.6, 10.2, 10.7], "optB88-vdW": [0.09, 0.48, 8.9, 9.6, 10.2], "RPBE": [0.01, 0.48, 8.9, 9.7, 10.2], "bonds_at_the_saddle": "H–H 1.59 Å", "log10_prefactor": 13.9}, {"step": "H2* → H2(g)", "rev-vdW-DF2": [0.58, 0.58, 9.0, 9.9, 10.6], "r²SCAN+rVV10": [0.73, 0.73, 7.4, 8.6, 9.5], "optB88-vdW": [0.52, 0.52, 9.7, 10.5, 11.1], "RPBE": [0.37, 0.37, 11.2, 11.7, 12.1], "log10_prefactor": 15.0}], "CO*": [{"step": "CO* → CO(g)", "values": "as above"}, {"step": "CO* → C* + O*", "rev-vdW-DF2": [1.3, 2.29, -12.4, -8.3, -5.4], "r²SCAN+rVV10": [1.13, 2.31, -12.7, -8.5, -5.5], "optB88-vdW": [1.38, 2.23, -11.8, -7.8, -4.9], "RPBE": [1.65, 2.73, -17.1, -12.2, -8.7], "bonds_at_the_saddle": "C–O 1.96 Å", "log10_prefactor": 11.9}]}, "the_precursor_alone": {"about": "One dose and purge of the precursor on the clean face at 400 °C, in rev-vdW-DF2's simulation.", "gases_given_off_less_taken_up_per_nm2": {"CO(g)": 620000, "Ni(CO)4(g)": -160000}, "left_on_each_nm2": {"Ni*": 3.9}, "one_of_its_routes": "Ni(CO)4(g) → Ni(s) + 4 CO(g)", "steps": [{"step": "Ni(CO)4(g) → Ni(CO)4*", "values": "as above"}, {"step": "Ni(CO)4* → Ni(CO)3* + CO*, with no saddle by assumption", "values": "as above"}, {"step": "Ni(CO)3* → Ni(CO)2* + CO*", "values": "as above"}, {"step": "Ni(CO)2* → Ni(CO)* + CO*", "values": "as above"}, {"step": "Ni(CO)* → Ni* + CO*", "values": "as above"}, {"step": "CO* → CO(g)", "times": "4", "values": "as above"}, {"step": "Ni* → Ni(s)", "values": "as above"}]}, "by_thermodynamics": {"about": "Each reactant's most favourable overall reaction by itself or with the film, whatever its rate, among the calculated solids and this network's gases, by rev-vdW-DF2's free energy at 300 °C.", "Ni(CO)4": {"reaction": "74/7 Ni2Si(s) + Ni(CO)4(g) → 5/7 Ni31Si12(s) + 2 SiO2(s) + 4 C(s)", "electronic energy, and free energy at 200, 300 and 400 °C with each gas at 1 bar, in eV": {"rev-vdW-DF2": [-9.59, -7.83, -7.49, -7.15], "r²SCAN+rVV10": [-10.55, -8.79, -8.45, -8.11], "optB88-vdW": [-10.3, -8.54, -8.2, -7.86], "RPBE": [-7.11, -5.35, -5.01, -4.67]}, "agreement": "The functionals agree on the sign at 300 °C, where they differ by up to 3.44 eV, or 47% of its mean size."}, "SiCl4": "none", "H2": "none"}, "decomposition_in_the_gas": {"method": "Single points in Gaussian bases in our DFT code, on PBE0-D3(BJ) structures, for the single steps that a search with the learned potential OrbMol-v2 found likeliest. Saddles have transition-state theory's rates, and bonds that break without one a ceiling, from rejoining at every collision. The rates are for 10 Pa of the vapour in 100 Pa of N2, and are forward ones alone, so less is lost where the products rejoin. Surfaces, chains and routes of several steps aren't counted, and can be far faster. Against 5 measured rates of silanes' and aluminium alkyls' eliminations at high pressure, the rates were off by a mean factor of 18.1 in ωB97M-V, 19.8 in PBE0-D3(BJ) and 86.0 in r²SCAN-D4. As free-energy barriers, in ωB97M-V, 8 differences between them of over 0.2 eV (0.68 on average) were 29% off, and 100% had the right sign. So ωB97M-V missed our pass mark (tenfold, with differences under 50% off and 85% right in sign). No transition metal's rate was checked, nor the slowing at low pressure. These rates aren't in the simulation.", "Ni(CO)4": {"fastest_at_400_°C": "Ni(CO)4 → Ni(CO)3 + CO", "doubts": ["Some of these results are doubtful; see the notes after them."], "log10 of a ceiling on the calculated channels' forward rate per second at 200, 300 and 400 °C": {"ωB97M-V": [4.4, 5.4, 6.0], "PBE0-D3(BJ)": [3.4, 4.7, 5.5], "r²SCAN-D4": [1.8, 3.6, 4.7], "ωB97M(2)": [0.3, 2.5, 3.9], "CCSD(T)": [2.6, 4.2, 5.1]}, "notes_on_the_results": {"doubts": ["ωB97M-V's energy of Ni(CO)4 → Ni(CO)3 + CO is 29 kJ/mol below CCSD(T)'s 131 (both electronic), so the main value is unsure."]}}, "SiCl4": {"fastest_at_400_°C": "SiCl4 → SiCl3 + Cl", "log10 of a ceiling on the calculated channels' forward rate per second at 200, 300 and 400 °C": {"ωB97M-V": [-33.7, -25.2, -19.3], "PBE0-D3(BJ)": [-31.8, -23.6, -18.0], "r²SCAN-D4": [-31.6, -23.5, -17.9], "ωB97M(2)": [-33.3, -24.9, -19.1], "CCSD(T)": [-32.7, -24.4, -18.6]}}, "H2": {"fastest_at_400_°C": "H2 → 2 H", "log10 of a ceiling on the calculated channels' forward rate per second at 200, 300 and 400 °C": {"ωB97M-V": [-39.8, -31.6, -25.8], "PBE0-D3(BJ)": [-38.0, -30.1, -24.5], "r²SCAN-D4": [-39.4, -31.3, -25.6], "ωB97M(2)": [-39.8, -31.6, -25.8], "CCSD(T)": [-40.2, -31.9, -26.1]}}}}, "simulated_growth": {"about": "Simulated every 25 °C. Growth is the metal's atoms a nm² in the last cycle, and counts from 0.15. It's unlimited, as in chemical vapour deposition, if it's over 30 or if a dose of the precursor by itself still deposits over a quarter as much after 200 to 1,900 s of it, on the shared steps, which lack any traps or routes that this cycle's add. That deposit may then still be changing, by tenfold or more. What one reactant deposits otherwise is named at about that share, and etching is a net loss of the metal. Such rates assume an endless supply of gas. Self-limited growth needn't be saturated, since the cycle may clear the residues that stop a reactant by itself. A window is where growth is self-limited, the metal's share of the deposit is within 9 at.% of the film's, the precursor doesn't go on depositing with its residues, and no foreign solid is named. One is named only if it's favoured at the end of every dose (in unlimited growth, of the precursor's), among the elements and the incomplete set of compounds, nearly all binary, that were calculated. The face also has to hold over one atom a nm² of each of its foreign elements, even if only in whole ligands, so a solid may be favoured within a window too. Of several, the one that gains most for each of its atoms is named, though another may be more stable. All four functionals put every checked deposition from a halide, a carbonyl or RuO4 too far uphill, by about half of its enthalpy's mean size, so a lack of growth, or etching, may be false even where they agree.", "doubt": "Any metal from the precursor by itself grows at this compound face's rates, though it would soon cover the face, so such growth may be false. The precursor's carbon has no sink in the model's main runs, so any that stays shuts the face, and limits the growth by assumption. A lack of deposition by the precursor alone, or a window's upper end, is therefore no sign that it's stable. In the other limit, if its carbon can also become graphite with no barrier, which may be too easy, the precursor alone first goes on depositing at 50 °C in rev-vdW-DF2. Only bare C atoms and chains become graphite, so any other fragments can jam the face, and delay that by over 100 K.", "rev-vdW-DF2": {"outcomes": {"50 to 125 °C": "unlimited growth, off the film's composition, with solid SiO2 favoured", "150 to 650 °C": "unlimited growth, off the film's composition, with solid C favoured"}, "°C": [100, 150, 200, 250, 300, 350, 400], "Ni in a cycle": [1600, 10000, 51000, 150000, 170000, 160000, 160000], "Si in a cycle": [0.03, 0.38, 0.57, 1.0, 1.5, 1.7, 1.7], "Ni from the precursor alone, with no sink for its carbon": [1600, 10000, 51000, 150000, 170000, 160000, 160000], "Ni from the precursor alone, if its residues can form solids, and its carbon graphite, with no barrier": [1600, 10000, 51000, 150000, 170000, 160000, 160000], "C left in broken ligands by its first dose": [0, 0, 0, 0, 0, 0, 0]}, "r²SCAN+rVV10": {"outcomes": {"50 to 100 °C": "unlimited growth, off the film's composition, with solid SiO2 favoured", "125 to 650 °C": "unlimited growth, off the film's composition, with solid C favoured"}, "°C": [100, 150, 200, 250, 300, 350, 400], "Ni in a cycle": [680, 4600, 22000, 91000, 160000, 160000, 160000], "Si in a cycle": [0.026, 0.35, 0.57, 0.75, 1.2, 1.6, 1.8], "Ni from the precursor alone, with no sink for its carbon": [680, 4600, 22000, 91000, 160000, 160000, 160000], "Ni from the precursor alone, if its residues can form solids, and its carbon graphite, with no barrier": [680, 4600, 22000, 91000, 160000, 160000, 160000], "C left in broken ligands by its first dose": [0, 0, 0, 0, 0, 0, 0]}, "optB88-vdW": {"outcomes": {"50 to 75 °C": "unlimited growth, off the film's composition, with solid SiO2 favoured", "100 to 625 °C": "unlimited growth, off the film's composition, with solid C favoured", "650 °C": "unlimited growth, off the film's composition"}, "°C": [100, 150, 200, 250, 300, 350, 400], "Ni in a cycle": [5700, 35000, 130000, 170000, 170000, 160000, 160000], "Si in a cycle": [0.0097, 0.2, 0.64, 1.2, 1.6, 1.8, 1.8], "Ni from the precursor alone, with no sink for its carbon": [5700, 35000, 130000, 170000, 170000, 160000, 160000], "Ni from the precursor alone, if its residues can form solids, and its carbon graphite, with no barrier": [5700, 35000, 130000, 170000, 170000, 160000, 160000], "C left in broken ligands by its first dose": [0, 0, 0, 0, 0, 0, 0]}, "RPBE": {"outcomes": {"50 °C": "unlimited growth, off the film's composition, with solid SiO2 favoured", "75 to 275 °C": "unlimited growth, off the film's composition", "300 to 500 °C": "unlimited growth, off the film's composition, with solid C favoured", "525 to 650 °C": "unlimited growth, off the film's composition"}, "°C": [100, 150, 200, 250, 300, 350, 400], "Ni in a cycle": [59, 320, 1700, 7500, 28000, 84000, 140000], "Si in a cycle": [0, 0, 0, 0, 0, 0.014, 0.034], "Ni from the precursor alone, with no sink for its carbon": [59, 320, 1700, 7500, 28000, 84000, 140000], "Ni from the precursor alone, if its residues can form solids, and its carbon graphite, with no barrier": [59, 320, 1700, 7500, 28000, 84000, 140000], "C left in broken ligands by its first dose": [0, 0, 0, 0, 0, 0, 0]}, "rev-vdW-DF2, if every adsorbate crowds every other": {"50 to 150 °C": "unlimited growth, off the film's composition", "175 to 575 °C": "unlimited growth, off the film's composition, with solid C favoured", "600 to 650 °C": "unlimited growth, off the film's composition"}, "rev-vdW-DF2, if a metal atom can join or leave the film with one halogen, as at a kink": {"50 to 125 °C": "unlimited growth, off the film's composition, with solid SiO2 favoured", "150 to 650 °C": "unlimited growth, off the film's composition, with solid C favoured"}}, "one_simulated_cycle": {"about": "Cycle 100 of rev-vdW-DF2's simulation at 50 °C, on each nm². Only the largest amounts are given.", "doses": [{"dose": "Ni(CO)4", "gases_given_off_less_taken_up": {"CO(g)": 730, "Ni(CO)4(g)": -180}, "left_after_its_purge": {"NiCl2*": 3.1, "Ni(CO)3*": 2.8, "Ni*": 2.0, "NiCl*": 0.75, "CO*": 0.75, "Ni(CO)*": 0.19}, "change_in_solids": {"Ni(s)": 180}}, {"dose": "SiCl4", "gases_given_off_less_taken_up": {"CO(g)": 0.18}, "left_after_its_purge": {"NiCl2*": 3.1, "Ni(CO)3*": 2.6, "Ni*": 2.0, "CO*": 0.93, "NiCl*": 0.75, "Ni(CO)*": 0.36}, "change_in_solids": {}}, {"dose": "H2", "gases_given_off_less_taken_up": {"CO(g)": 0.1}, "left_after_its_purge": {"NiCl2*": 3.1, "Ni(CO)3*": 2.5, "Ni*": 2.0, "CO*": 1.0, "NiCl*": 0.75, "Ni(CO)*": 0.47}, "change_in_solids": {}}]}, "simulated_window_up_to_400_°C": {"rev-vdW-DF2": "none", "r²SCAN+rVV10": "none", "optB88-vdW": "none", "RPBE": "none", "agreement": "No functional has one.", "rev-vdW-DF2, if every adsorbate crowds every other": "none", "rev-vdW-DF2, if a metal atom can join or leave the film with one halogen, as at a kink": "none"}}